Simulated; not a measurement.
{"subject": "Segregation of Ni to the coincidence interface of Ir(111) with N-terminated TiN(111)", "series": ["Guests at the coincidence interface of Ir(111) with N-terminated TiN(111), in which the guest changes", "Ni at the interfaces of Ir (fcc), in which the other material or the faces that meet changes"], "method": "Plane-wave PAW r²SCAN, at a cutoff of 570 eV, with no spin–orbit coupling, zero-point energy or entropy. The periodic cell has 184 sites and one guest for every 1.02 nm² of the interface, 10.9 Å from its images. Its size is fixed, and its second interface, whose atoms are held, is 12.8 Å away across the Ir. The learned potential PET-MAD proposed forms at the interface from 44 starts. r²SCAN relaxed 6 of those forms, mostly the likeliest to be lowest. The perfect crystal, in a cell of 108 sites, was searched likewise. The starts had the guest both on sites and in holes, and an atom that it replaces goes to the perfect crystal. A guest beside a vacancy wasn't tried, and a large one may lie lower there. Nor was it tried on the sites of the TiN or inside that, where it may lie lower. Relaxations ran to 0.015 eV/Å, looser than the program's default, on 4 k-points with a Gaussian smearing of 0.25 eV. Each energy is a single point on 25 k-points, at a smearing of 0.15 eV, with a search for lower electronic states, extrapolated to no smearing. In those the program solves a few k-points and interpolates to the rest, which isn't its default, and the search's trials take a coarser mesh. The other cells' meshes are about as dense. The other methods are such single points on r²SCAN's lowest structures, scaled to their own volume of Ir: PBEsol (480 eV, lengths × 0.9959) and RPBE (480 eV, lengths × 1.011). Neighbours are an element's atoms up to 1.25 times as far as its nearest. A segregation energy is a form's energy less that of the guest's lowest form in the perfect crystal, so a negative one means that the interface binds it. Whether the guest would dissolve or precipitate isn't tested.", "known_errors": "In our tests on 6 cases at interfaces, twice the area moved the lowest segregation energy by 0.04 eV on average (8% of the mean size, and at most 0.11 eV), and the change in the work of separation by 0.07 eV on average (8% of the mean size, and at most 0.18 eV). Harder searches on other potentials found a form over 0.05 eV lower, in the bulk or at the interface, in none of 20 random cases, and on the faces in 4 of 20. None of those tests had a compound wire or SiO2. ", "lab_check": "Too few measurements could be compared to pass or fail our segregation energies at interfaces. Against the only one, a loosely measured enthalpy at Al's interface with Al₂O₃, r²SCAN bound the guest too weakly, by 57% of the measured size.", "clean_interface": {"method": "r²SCAN", "surface_cells_of_wire_and_partner": [16, 13], "angle_between_their_shortest_lattice_vectors_deg": 13.9, "wire_strain_percent": 0, "partner_principal_strains_percent": [0.8, 0.8], "wire_thickness_A": 12.8, "partner_thickness_A": 8.9, "wire_atoms_in_a_full_layer": 16, "wire_atoms_added_at_the_interface": -3, "wires_outer_layers": [{"atoms": 13, "spacing_from_the_partners_first_layer_A": 1.87}], "pairs_across_the_interface": {"Ir-N": {"shortest_A": 1.98, "within_2.54_A": {"pairs_per_nm2": 12.7, "mean_A": 2.0}}, "Ir-Ti": {"shortest_A": 2.95, "within_3.61_A": {"pairs_per_nm2": 29.3, "mean_A": 3.27}}}, "work_of_separation_J_m2": 2.52, "parted_face": "The faces keep the interface's own arrangement or number of atoms, so they aren't both perfect.", "work_of_adhesion_against_a_perfect_face_J_m2": 1.86, "work_of_parting_one_layer_within_the_wire_J_m2": 4.74, "found_by": "learned potentials' searches over translations and the number of the wire's atoms, with the lowest forms relaxed in r²SCAN. The orientation and termination were chosen, and the interface was kept sharp."}, "in_the_perfect_crystal": [{"form": "in place of Ir", "r²SCAN": {"site_without_the_guest": {"neighbours": "12 Ir at a mean 2.72 Å", "Voronoi_volume_A3": 14.2}, "guest_to_neighbours_A": {"Ir": [2.7, 2.7, 2.7, 2.7, 2.7, 2.7, 2.7, 2.7, 2.7, 2.7, 2.7, 2.7]}, "guest_Voronoi_volume_A3": 14.0, "largest_move_of_the_host_A": 0.02, "guest_Bader_charge_e": 0.38, "guest_Hirshfeld_moment_muB": 0.62}, "PBEsol": {"guest_Hirshfeld_moment_muB": 0.0}, "RPBE": {"guest_Hirshfeld_moment_muB": 0.0}}], "at_the_interface": [{"form": "interstitial, 1.0 Å from the plane", "such_places_per_nm2": 0.98, "r²SCAN": {"nearest_site_of_the_clean_cell_A": 2.4, "guest_to_neighbours_A": {"N": [2.38, 2.4], "Ir": [2.51, 2.51, 2.59, 2.59, 2.68, 2.69, 2.73, 3.06], "Ti": [2.97, 3.56, 3.62]}, "guest_Voronoi_volume_A3": 13.8, "largest_move_of_the_host_A": 0.11, "guest_Bader_charge_e": 0.44, "guest_Hirshfeld_moment_muB": 0.35, "segregation_energy_eV": -0.76}, "PBEsol": {"guest_Hirshfeld_moment_muB": 0.0}, "RPBE": {"guest_Hirshfeld_moment_muB": 0.0}}, {"form": "interstitial, 1.0 Å from the plane", "such_places_per_nm2": 0.98, "r²SCAN": {"nearest_site_of_the_clean_cell_A": 2.43, "guest_to_neighbours_A": {"N": [2.39, 2.59, 2.9], "Ir": [2.52, 2.57, 2.58, 2.59, 2.59, 2.62, 2.85, 2.94], "Ti": [3.15, 3.4, 3.51]}, "guest_Voronoi_volume_A3": 13.9, "largest_move_of_the_host_A": 0.08, "guest_Bader_charge_e": 0.44, "guest_Hirshfeld_moment_muB": 0.48, "segregation_energy_eV": -0.64}}, {"form": "interstitial, 1.0 Å from the plane", "such_places_per_nm2": 0.98, "r²SCAN": {"nearest_site_of_the_clean_cell_A": 2.43, "guest_to_neighbours_A": {"Ir": [2.5, 2.51, 2.51, 2.61, 2.61, 2.64, 2.85, 2.89, 2.9], "N": [2.57, 2.58, 2.63], "Ti": [2.95]}, "guest_Voronoi_volume_A3": 13.1, "largest_move_of_the_host_A": 0.07, "guest_Bader_charge_e": 0.41, "guest_Hirshfeld_moment_muB": 0.3, "segregation_energy_eV": -0.59}}, {"form": "in place of Ir, 0.9 Å from the plane", "such_places_per_nm2": 0.98, "r²SCAN": {"site_without_the_guest": {"neighbours": "1 N at a mean 2.04 Å and 6 Ir at a mean 2.70 Å", "Voronoi_volume_A3": 15.8}, "guest_to_neighbours_A": {"N": [1.96], "Ir": [2.51, 2.71, 2.75, 2.76, 2.81, 2.87]}, "guest_Voronoi_volume_A3": 16.1, "largest_move_of_the_host_A": 0.03, "guest_Bader_charge_e": 0.53, "guest_Hirshfeld_moment_muB": 0.66, "segregation_energy_eV": -0.46}}, {"form": "in place of Ir, 0.9 Å from the plane (the tightest site)", "such_places_per_nm2": 0.98, "r²SCAN": {"site_without_the_guest": {"neighbours": "1 N at a mean 1.98 Å and 9 Ir at a mean 2.73 Å", "Voronoi_volume_A3": 13.6}, "guest_to_neighbours_A": {"N": [1.86]}, "guest_Voronoi_volume_A3": 13.2, "largest_move_of_the_host_A": 0.05, "guest_Bader_charge_e": 0.48, "guest_Hirshfeld_moment_muB": 0.0, "segregation_energy_eV": -0.35}}, {"form": "in place of Ir, 0.9 Å from the plane", "such_places_per_nm2": 0.98, "r²SCAN": {"site_without_the_guest": {"neighbours": "1 N at a mean 1.99 Å and 9 Ir at a mean 2.73 Å", "Voronoi_volume_A3": 13.6}, "guest_to_neighbours_A": {"N": [1.89]}, "guest_Voronoi_volume_A3": 13.3, "largest_move_of_the_host_A": 0.04, "guest_Bader_charge_e": 0.53, "guest_Hirshfeld_moment_muB": 0.59, "segregation_energy_eV": -0.32}}], "lowest_form": {"segregation_energy_eV": {"r²SCAN": -0.76, "RPBE": -0.6}}, "cohesion": {"method": "The cell is parted between its two materials by 13 Å of vacuum, with a dipole correction, and relaxed. The change in the work of separation is the guest's energy on the faces less that in its lowest form at the interface (Rice and Wang's measure), so a positive one strengthens it and a negative one embrittles it. This is ideal brittle parting, with no plasticity, and it matters only as far as the guest gathers there. r²SCAN relaxed 3 of the potential's forms on the faces. The two materials stay joined at the cell's second interface.", "lab_check": "This sort missed its lab check, of the sign of a guest's effect on adhesion. With the guest in the lowest form that counted on either face, r²SCAN (in some cases r²SCAN+rVV10) had the right sign in 12 of 13 cases where it lowers a measured adhesion, and in 6 of 11 where it raises one (3 of 11 before we found values on oxides' faces unsound, and stopped counting them). With the guest kept on the wire's face those were 9 of 13 and 9 of 11. Most of the measurements are loose, and a bare face can be far more reactive than a real one.", "with_the_guest_on_the_face_of_the_wire": {"form": "added, in the outermost plane of the face of Ir", "r²SCAN": {"guest_to_neighbours_A": {"Ir": [2.64, 2.65, 2.65, 2.66, 2.67, 2.68, 2.69, 2.71, 2.71]}, "largest_move_of_the_host_A": 0.06, "guest_Bader_charge_e": 0.31, "guest_Hirshfeld_moment_muB": 0.59, "change_in_work_function_eV": 0.04, "segregation_energy_eV": -1.68}, "PBEsol": {"guest_Hirshfeld_moment_muB": 0.0}, "RPBE": {"guest_Hirshfeld_moment_muB": 0.0}, "change_in_work_of_separation_eV_per_guest": {"r²SCAN": -0.92, "RPBE": -0.97}, "at_this_coverage": {"r²SCAN": {"J_m2": -0.14, "percent_of_the_clean_work": -5.7}}}, "with_the_guest_on_the_face_of_the_other_material": {"form": "added, 0.9 Å beyond the outermost plane of the face of TiN", "r²SCAN": {"guest_to_neighbours_A": {"N": [1.9, 1.93, 1.93], "Ti": [2.54, 2.55, 2.56]}, "largest_move_of_the_host_A": 0.14, "guest_Bader_charge_e": 0.86, "guest_Hirshfeld_moment_muB": 1.03, "change_in_work_function_eV": -0.85, "segregation_energy_eV": -0.1}, "PBEsol": {"guest_Hirshfeld_moment_muB": 0.71}, "RPBE": {"guest_Hirshfeld_moment_muB": 0.81}, "change_in_work_of_separation_eV_per_guest": {"r²SCAN": 0.66, "RPBE": 0.73}, "at_this_coverage": {"r²SCAN": {"J_m2": 0.1, "percent_of_the_clean_work": 4.1}}}}, "structure": {"about": "The lowest form at the interface, relaxed in r²SCAN, in Å, from the guest outwards. The interface is normal to z.", "cell": [[10.875, 0.0, 0.0], [-5.437, 9.418, 0.0], [0.025, 1.084, 21.751]], "atoms": "Ni 0.00 0.00 0.00; N 0.62 1.35 1.86; N -0.26 -1.57 1.79; Ir -1.29 -2.15 0.08; Ir 1.17 2.22 0.09; Ir -0.08 -1.51 -2.10; Ir 1.28 0.80 -2.11; Ir 2.68 -0.11 0.06; Ir -1.43 0.90 -2.09; Ir -2.72 0.21 0.07; Ti 0.97 -0.35 2.78; Ir -1.47 2.68 0.07; N -2.34 0.56 1.99; N 2.68 -0.80 1.94; Ti -1.07 1.80 2.88; Ti -1.93 -1.16 2.84; Ir 2.61 -1.55 -2.08; Ir -2.78 -1.45 -2.09; Ir -0.11 3.23 -2.10; N -1.42 3.48 1.90; N -0.62 0.11 4.19; Ti 0.26 -3.27 2.75; Ti 1.87 2.56 2.90; N -3.22 -2.33 1.94; Ir 3.88 2.34 0.07; Ir 1.19 -3.84 -2.09; Ir 1.25 -0.72 -4.31; Ir 3.98 0.82 -2.10; Ir -4.00 -2.25 0.08; Ir 2.56 3.19 -2.09; Ir -1.52 -3.83 -2.06; Ir -0.11 1.64 -4.31; N 3.58 2.08 2.03; Ir -1.47 -0.71 -4.32; N 1.94 -3.78 1.89; Ir -0.35 -4.64 0.10; Ir -4.17 0.88 -2.09; Ir -2.86 3.24 -2.09; Ir 4.17 -2.47 0.08; N 1.47 4.26 1.88; N 1.45 -2.07 4.18; N 2.29 0.84 4.23; Ti 3.12 -2.50 2.85; Ti 3.92 0.39 2.93; Ir -4.25 2.51 0.07; N -0.99 -4.53 2.00; Ti -3.98 1.03 2.93; Ir 2.42 -4.49 0.07; N 0.22 3.01 4.20; Ir 2.33 4.66 0.09; N -1.47 -2.78 4.19; Ir -0.13 -3.07 -4.31; Ir 2.61 1.63 -4.31; Ir 5.40 0.03 0.07; Ir -2.83 1.64 -4.31; N -2.71 2.28 4.24; N -4.35 2.73 2.04; Ti -0.20 4.71 2.91; N -3.57 -0.61 4.25; Ti -0.19 -1.57 5.35; Ti 0.65 1.34 5.41; Ti -2.70 -4.03 2.89; N -5.28 -0.11 2.04; Ti -3.08 3.97 2.90; Ir 2.59 -3.08 -4.31; Ir 3.97 -0.73 -4.30; Ti -2.26 0.60 5.42; Ir 3.94 -3.88 -2.09; Ir 5.35 -1.52 -2.09; N 4.77 -3.03 1.91; Ir -2.84 -3.07 -4.30; Ir 1.24 4.00 -4.31; Ir -4.18 -0.72 -4.31; Ir -1.48 4.00 -4.31; Ti 2.71 -0.86 5.43; N 4.37 -1.34 4.24; N 3.13 3.74 4.24; Ir -0.11 0.08 -6.53; Ti -1.44 3.48 5.42; Ti -3.17 -2.29 5.40; N 1.05 -0.38 6.59; Ir -5.60 3.21 -2.09; Ti 3.54 2.07 5.46; Ti 1.89 -3.79 5.39; N -1.87 -1.09 6.57; Ti 6.01 -1.84 2.91; N -1.04 1.81 6.63; N 3.56 -4.24 4.21; Ir 1.24 -2.29 -6.52; Ti 1.43 4.25 5.42; Ir 2.61 0.07 -6.54; Ir -1.49 -2.29 -6.53; Ir 1.25 2.43 -6.55; Ir -2.83 0.07 -6.53; Ir -1.47 2.42 -6.54; Ir -5.55 1.64 -4.32; Ir -4.21 4.00 -4.31; N -5.65 1.56 4.29; N 1.86 2.53 6.62; N 0.21 -3.28 6.56; Ti -6.00 3.23 2.94; Ir 5.31 -3.08 -4.31; Ti -4.36 2.75 5.46; N 3.13 -2.56 6.61; N 3.96 0.35 6.66; N -3.96 1.09 6.63; N -4.80 4.46 4.23; Ti 4.77 -3.04 5.43; Ti 5.63 -0.12 5.46; Ti -0.58 0.08 7.93; Ir 6.65 -3.85 -2.09; Ir 3.95 -2.29 -6.53; Ir -0.13 -4.64 -6.53; Ir -4.21 -2.29 -6.53; Ir -4.19 2.43 -6.52; N -0.22 4.70 6.64; N -2.73 -3.98 6.58; Ti 1.50 -2.15 7.92; N -3.13 3.97 6.63; Ti 2.29 0.76 8.00; Ir 2.60 -4.64 -6.55; N 6.47 -3.50 4.21; Ti 0.19 2.99 7.93; Ti -1.47 -2.77 7.89; Ir -2.84 -4.64 -6.54; Ir -5.56 0.06 -6.51; Ti -3.49 -0.52 7.94; Ti -2.72 2.32 7.93; Ir -0.15 -1.49 -8.75; Ir -1.49 0.83 -8.73; Ir 1.25 0.88 -8.76; N -0.18 -1.64 8.81; N 0.64 1.28 8.93; Ir -6.93 4.00 -4.31; N 6.06 -1.81 6.61; N -2.21 0.61 8.88; Ir 2.55 -1.48 -8.72; Ti 4.46 -1.31 8.00; Ti 3.04 3.76 7.94; Ir -0.11 3.20 -8.74; Ir -2.86 -1.53 -8.76; N 2.72 -0.98 8.90; N -6.07 3.25 6.61; N -3.09 -2.24 8.82; Ir 5.31 -4.65 -6.54; Ir 4.01 0.87 -8.72; Ir 1.22 -3.82 -8.76; Ti 3.58 -4.25 7.93; Ir -1.48 -3.85 -8.77; Ir 2.64 3.21 -8.76; Ir -2.85 3.21 -8.73; Ir -4.17 0.83 -8.76; N 3.44 2.10 8.91; Ti -6.48 4.95 5.39; Ir -6.91 2.42 -6.52; N 1.85 -3.83 8.88; N -1.47 3.49 9.10; N 1.40 4.29 8.88; Ti -5.71 1.61 8.02; N -5.13 -0.06 8.90; Ir 5.30 -1.55 -8.72; Ti -4.87 4.45 7.96; N -4.43 2.78 8.93; Ir 3.92 -3.87 -8.76; N 4.83 -3.00 8.94; Ti 6.49 -3.45 7.96; Ir -5.53 3.22 -8.76; Ir 1.20 0.49 10.77; Ir -1.58 0.37 10.80; Ir -0.13 -1.92 10.80; Ir -0.11 2.73 10.84; Ir 2.56 -1.83 10.79; Ir -2.86 -2.05 10.80; Ir 2.79 2.69 10.80; Ir -2.79 2.73 10.84; Ir 3.96 -0.72 -10.80; Ir -4.29 0.24 10.79; Ir 6.67 -3.88 -8.76; Ir 1.31 4.96 10.80; Ir -1.46 5.06 10.84; N -6.56 4.96 8.82; Ir 5.26 -2.10 10.77; Ir -5.39 2.71 10.77; Ir -4.11 5.17 10.79; Ir -6.82 5.06 10.80"}, "run_times": ["relaxations with the learned potential PET-MAD, which propose the guest's sites, 3 runs (108 to 184 atoms): 99 to 284 s each on 16 vCPUs (AMD EPYC).", "r²SCAN relaxation (108 atoms): 135 s on 8 vCPUs (AMD EPYC).", "r²SCAN relaxation, 2 runs (108 to 109 atoms): 17 to 19 s each on one H100.", "r²SCAN single point, with a search for lower electronic states, in the DFT code, 2 runs (108 to 184 atoms): 302 to 1,855 s each on 16 vCPUs (AMD EPYC).", "r²SCAN single point, with a search for lower electronic states, in the DFT code, 4 runs (108 to 185 atoms): 31 to 104 s each on one H100.", "PBEsol stresses of the perfect crystal, for its lattice, in the DFT code (1 atoms): 5 s on 16 vCPUs (AMD EPYC).", "PBEsol single point, with a search for lower electronic states, in the DFT code (108 atoms): 304 s on 16 vCPUs (Intel Xeon 6975P-C).", "PBEsol single point, with a search for lower electronic states, in the DFT code, 3 runs (108 to 184 atoms): 21 to 62 s each on one H200.", "RPBE stresses of the perfect crystal, for its lattice, in the DFT code (1 atoms): 5 s on 16 vCPUs (AMD EPYC).", "RPBE single point, with a search for lower electronic states, in the DFT code (108 atoms): 351 s on 16 vCPUs (Intel Xeon 6975P-C).", "RPBE single point, with a search for lower electronic states, in the DFT code, 3 runs (108 to 184 atoms): 22 to 40 s each on one H200.", "r²SCAN relaxation, 8 runs (184 to 185 atoms): 341 to 1,743 s each on 16 vCPUs (AMD EPYC, Intel Xeon, Intel Xeon 6975P-C).", "r²SCAN relaxation, in which at least one calculation stopped for want of memory, 2 runs: 1,386 to 2,014 s each on 16 vCPUs (AMD EPYC 9755, Intel Xeon).", "r²SCAN relaxation, 5 runs (184 to 185 atoms): 615 to 1,080 s each on 32 vCPUs (AMD EPYC).", "r²SCAN single point, with a search for lower electronic states, in the DFT code, 6 runs (184 to 185 atoms): 838 to 1,844 s each on 32 vCPUs (AMD EPYC, Intel Xeon).", "PBEsol single point, with a search for lower electronic states, in the DFT code (185 atoms): 415 s on 32 vCPUs (AMD EPYC).", "RPBE single point, with a search for lower electronic states, in the DFT code (185 atoms): 417 s on 32 vCPUs (AMD EPYC).", "r²SCAN single point, with a search for lower electronic states, in the DFT code (184 atoms): 96 s on one H200.", "PBEsol single point, with a search for lower electronic states, in the DFT code, 3 runs (185 atoms): 44 to 51 s each on one H100.", "RPBE single point, with a search for lower electronic states, in the DFT code, 3 runs (185 atoms): 45 to 66 s each on one H100."]}